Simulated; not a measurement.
{"formula": "Sr2ZnBiP", "space_group": "P2_1/m", "property": "point defect", "of": {"defect": "P on Bi's site"}, "method": {"name": "r²SCAN+rVV10 supercell at one k-point, searched from several starting structures in PBEsol, corrected for its size, and set against HSE06's band edges", "program": "VASP 6.6.1, with our DFT code for the band edges and the permittivity, and pydefect 0.10.1 for the correction"}, "notes": ["Charges from +2 to −2 were calculated, in a supercell of 50 atoms whose images lie 11.2 Å apart. There, at one mean-value k-point, away from Γ, VASP relaxed 17 defect structures with PBEsol, and then, with r²SCAN+rVV10, the best at each charge that the defect held. A relaxation stops, often at its first step in the second functional, once it is predicted to gain under 4 meV more in the first or 8 meV in the second, and that gain is counted. One that runs out of steps may have up to 50 meV left. The size correction (after Kumagai and Oba) uses a static permittivity of 13 to 20 by axis.", "An electron that might trap itself beside it wasn't sought. Only the nearest neighbours are listed, so longer bonds may be left out.", "The remaining notes are on the crystal's structure and ground state.", "Without spin–orbit coupling, the gap in r²SCAN+rVV10 of a compound of Pb, Bi or Po can be far wider than the real one, as it is in PbTe and Bi₂Te₃.", "With spin–orbit coupling a gap in r²SCAN+rVV10 is usually too narrow, so it needn't be nearer the real one than the gap without."], "caution": "Some of these results are doubtful; see the notes after them.", "values": {"host_band_gap_eV": 0.84, "stable_charges": [0], "transition_levels": [], "formation_energy_with_fermi_level_at_valence_band_top_eV": {"0": 0.49}, "formation_energy_with_fermi_level_in_mid_gap_eV": 0.49, "growth_for_these_energies": {"favours_the_defect": "most", "chemical_potentials_from_elements_at_0_K_eV": {"P": -1.21, "Bi": -0.58}, "in_equilibrium_with": ["solid Sr₄Bi₃ (structure by analogy)", "solid Sr₄Zn₅₁ from the Materials Project", "solid Sr₂ZnP₂ from Alexandria", "solid SrZn₂P₂ from the Materials Project"]}}, "structure": {"cell": {"a": 7.585, "b": 4.484, "c": 9.378, "beta": 106.74}, "sites": [["Sr", "2e", 0.1946, 0.25, 0.3932], ["Sr", "2e", 0.2259, 0.25, 0.9733], ["Zn", "2e", 0.5191, 0.25, 0.74], ["Bi", "2e", 0.6938, 0.25, 0.3014], ["P", "2e", 0.8286, 0.25, 0.8235]], "relaxed_in": "r²SCAN+rVV10", "starting_structure": "a calculated one from the Alexandria database"}, "ground_state": {"method": "r²SCAN+rVV10", "program": "our DFT code", "energy_above_hull_meV_per_atom": 3, "magnetic_order": "none"}, "notes_on_the_results": {"notes": ["Aligned by the mean electrostatic potential, HSE06's valence-band top lies 0.18 eV below r²SCAN+rVV10's, and its conduction-band bottom 0.12 eV above r²SCAN+rVV10's, whose gap is 0.54 eV with the supercell's settings. These values leave out spin–orbit coupling, which narrows the ground state's gap by 0.14 eV. Unless it is said below, a deep level stays put while those edges move, so its depth changes by that edge's shift.", "The defect is neutral at every Fermi level, with no level in the gap.", "At a charge of 0, it has 2 Zn at 2.37 Å and 5 Sr at 3.43 to 3.62 Å, where Bi had 2 Zn at 2.73 Å and 5 Sr at 3.54 to 3.64 Å.", "These energies put the crystal 3 meV per atom above its competing phases of other formulas, which is within the functional's error, so it is taken as level with them, which narrows the chemical potentials' range or fixes them.", "With the Fermi level at the valence-band top, the formation energy is 2.27 eV at a charge of +2. By these runs that charge is never stable, and in a larger cell the defect may not keep it."], "on_the_method": {"known_error": "This sort of defect wasn't checked systematically, but donors' levels deeper than 0.1 eV were 0.4 eV from measured ones on average, and anion vacancies' 0.6 eV; formation energies were 0.5 eV off for Schottky and Frenkel pairs, nearly all in halides, and a like calculation of neutral oxygen vacancies was 0.8 eV off."}}, "run_times": {"this_property": ["Our DFT code, r²SCAN single point, 2 runs (10 atoms): 10 s (36 k-points) and 22 s (120 k-points) on 4 vCPUs (AMD EPYC).", "Our DFT code, r²SCAN single point with band energies (10 atoms, 72 k-points, bands at 134 k-points): 13 s on 16 vCPUs (AMD EPYC).", "Our DFT code, r²SCAN single point with band energies, 2 runs (10 atoms, 72 k-points): 16 s (bands at 16 k-points) and 16 s (bands at 15 k-points) on 4 vCPUs (AMD EPYC).", "Our DFT code, HSE06 single point with band energies (10 atoms, 50 k-points, bands at 1 k-point): 1.7 min on 16 vCPUs (AMD EPYC).", "Our DFT code, r²SCAN single point with band energies (10 atoms, 72 k-points, bands at 4 k-points): 19 s on 4 vCPUs (Intel Xeon).", "Our DFT code, r²SCAN DFPT Γ-point phonons, permittivity and Born charges with their ground state (10 atoms, 120 k-points, further k-points of its own for the field's response): 1.9 min on 16 vCPUs (AMD EPYC).", "pydefect, finite-size charge corrections, 14 runs: 2 s each on 4 vCPUs, summing to 28 s.", "Its runs, timed or not, include those on the perfect crystal, and any on an element, but not those behind its hull of competing phases."]}}